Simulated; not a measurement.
{"formula": "Ba2Ti3O8", "space_group": "C2/m", "property": "Seebeck coefficient against doping and temperature", "of": {"carriers": "holes"}, "method": {"name": "Boltzmann equation at a constant relaxation time, on HSE06's bands with spin–orbit coupling, as our own script fitted them to its levels and r²SCAN's", "program": "The DFT code and BoltzTraP2 26.3.1", "known_error": "In our only tests with gaps over 1 eV in r²SCAN, on three oxides and TiCoSb, whose gaps reach 2.2 eV, it fell short of all 14 measured coefficients, typically by a third."}, "notes": ["BoltzTraP2 interpolated the bands from 373 k-points that symmetry leaves distinct, and misses further points near the edges by about 1 meV.", "Each mass is that of one parabolic band with as many holes and the same conductivity or Seebeck coefficient.", "The values without an axis are for grains of all orientations side by side. In so low a symmetry the axes are the conductivity's principal ones, which are found anew at each doping and temperature.", "While one sign of carrier conducts, the coefficient depends on how the relaxation time changes with energy, and not on its length. The second set of values has scattering in proportion to the density of states, which in doped crystals missed measurements by more, nearly always falling short, and sometimes had the wrong sign.", "Doping only moves the Fermi level in the static crystal's bands, which is crude at 10²¹ per cm³. Phonon drag and polarons are left out, and whether the crystal can be so doped or so heated isn't calculated.", "The remaining notes are on the crystal's structure and ground state.", "In a wide-gap oxide of Ti, V, Nb, Ta, Mo or W, the gap in r²SCAN is typically 0 to 15% below the measured edge of absorption, by our tests."], "caution": "Some of these results are doubtful; see the notes after them.", "structure": {"cell": {"a": 12.451, "b": 6.184, "c": 5.179, "beta": 109.71}, "sites": [["Ba", "4i", 0.2776, 0, 0.8266], ["Ti", "2a", 0, 0, 0], ["Ti", "4h", 0, 0.264, 0.5], ["O", "4i", 0.09, 0, 0.3957], ["O", "4i", 0.4026, 0, 0.5192], ["O", "8j", 0.0881, 0.2157, 0.8802]], "relaxed_in": "r²SCAN", "starting_structure": "a calculated one from the Alexandria database"}, "values": {"net_doping_per_cm3": [1e+18, 1e+19, 1e+20, 1e+21], "seebeck_coefficient_microvolt_per_K": {"300 K": [677, 479, 284, 118], "600 K": [776, 577, 380, 193], "900 K": [828, 629, 431, 238]}, "seebeck_coefficient_with_scattering_by_density_of_states_microvolt_per_K": {"300 K": [607, 409, 217, 48], "600 K": [704, 506, 309, 125], "900 K": [765, 566, 369, 179]}, "seebeck_coefficient_by_axis_microvolt_per_K": {"best conducting": {"300 K": [673, 475, 280, 106], "600 K": [764, 566, 368, 180], "900 K": [816, 617, 420, 226]}, "second": {"300 K": [655, 457, 262, 171], "600 K": [818, 619, 422, 228], "900 K": [849, 651, 452, 254]}, "third": {"300 K": [713, 516, 325, 87], "600 K": [752, 554, 357, 173], "900 K": [829, 631, 433, 247]}}, "conductivity_over_relaxation_time_1e18_per_ohm_m_s": {"300 K": [0.013, 0.13, 1.2, 11], "600 K": [0.009, 0.09, 0.89, 7.9], "900 K": [0.0069, 0.069, 0.68, 6.4]}, "conductivity_over_relaxation_time_by_axis_1e18_per_ohm_m_s": {"best conducting": {"300 K": [0.024, 0.24, 2.4, 19], "600 K": [0.016, 0.16, 1.6, 14], "900 K": [0.012, 0.12, 1.1, 10]}, "second": {"300 K": [0.0071, 0.071, 0.69, 7.4], "600 K": [0.0069, 0.069, 0.69, 6.9], "900 K": [0.0061, 0.061, 0.61, 6.0]}, "third": {"300 K": [0.0067, 0.067, 0.67, 4.9], "600 K": [0.0041, 0.041, 0.4, 3.3], "900 K": [0.003, 0.029, 0.29, 2.6]}}, "fermi_level_below_the_valence_band_top_eV": {"300 K": [-0.14, -0.08, -0.02, 0.07], "600 K": [-0.35, -0.23, -0.11, 0.03], "900 K": [-0.58, -0.4, -0.22, -0.03]}, "conductivity_mass_in_electron_masses": {"300 K": [2.2, 2.2, 2.3, 2.7], "600 K": [3.1, 3.1, 3.2, 3.5], "900 K": [4.1, 4.1, 4.1, 4.4]}, "seebeck_mass_in_electron_masses": {"300 K": [4.1, 4.1, 4.2, 4.4], "600 K": [4.4, 4.5, 4.5, 4.5], "900 K": [4.4, 4.4, 4.4, 4.4]}, "highest_power_factor_over_relaxation_time_1e10_W_per_m_K2_s": {"300 K": 15, "600 K": 30, "900 K": 36}, "doping_at_that_power_factor_per_cm3": {"300 K": 6e+20, "600 K": 1e+21, "900 K": 1e+21}, "seebeck_coefficient_at_that_power_factor_microvolt_per_K": {"300 K": 149, "600 K": 193, "900 K": 238}, "gap_of_these_bands_eV": 4.31}, "ground_state": {"method": "r²SCAN", "program": "dft", "energy_above_hull_meV_per_atom": 77, "magnetic_order": "none"}, "notes_on_the_results": {"notes": ["The bands are r²SCAN's, corrected by a fit to HSE06's own levels at 42 k-points. Near the edges the fit misses a point that is left out of it by about 5 meV, on average.", "The bands have a gap of 4.31 eV, against a gap of 3.09 eV in r²SCAN with spin–orbit coupling.", "Within 0.3 eV of their top, the valence bands have maxima at a point near k = (0, 0.31, 0) (2 valleys), at the zone-boundary point k = (0.5, 0.5, −0.5) (one valley, 0.09 eV lower) and at a point near k = (0.32, 0.51, −0.35) (4 valleys, 0.17 eV lower). Here k is in the reciprocal axes of the conventional cell. Valleys with a barrier of under 15 meV between them count as one.", "The highest power factor is sought among the dopings of 10¹⁷ to 10²¹ per cm³ that give the coefficient the carriers' own sign, and leave the Fermi level within 0.5 eV of the gap. At 600 and 900 K it is still rising at one of those limits."]}, "run_times": {"this_property": ["r²SCAN+SOC single point with band energies, 7 runs (13 atoms, 48 k-points): from 13 s (bands at 12 k-points) to 34 s (bands at 128 k-points) on 16 vCPUs (AMD EPYC), summing to 2.4 min.", "Gaussian-process model of a hybrid's correction to the bands, 3 runs: 2 to 3 s each on 4 vCPUs (AMD EPYC), summing to 7 s.", "HSE06+SOC single point with band energies, 2 runs (13 atoms, 30 k-points, light settings): 98 s (bands at 18 k-points) and 2.9 min (bands at 12 k-points) on 16 vCPUs.", "BoltzTraP2, band interpolation and Boltzmann transport (13 atoms, 15 bands, 373 irreducible k-points): 9 s on 4 vCPUs (AMD EPYC).", "BoltzTraP2, band interpolation and search for valleys (13 atoms, 15 bands, 373 irreducible k-points): 4 s on 4 vCPUs (AMD EPYC).", "Together these used 1.9 vCPU-hours."]}}